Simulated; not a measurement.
{"formula": "V2O5", "space_group": "Pnma", "property": "relaxed structure and formation energy", "method": {"name": "r²SCAN+rVV10", "program": "dft", "known_error": "On layered crystals in our tests, it missed measured formation enthalpies by 0.08 eV per atom and volumes by 1.9% on average. Its competing phases and elements may have used any of our builds. Put on one zero, their energies agreed within 0.13 meV per atom in nine of ten, but about one magnetic run in fifty ended in another state."}, "notes": ["The hull is built from a list of measured and predicted phases of these elements, in the same method. Most of those were relaxed by a learned potential and then loosely by DFT, which in a few left the potential's cell as it was.", "In our tests the cohesive energies of 22 transition metals missed by 0.4 eV per atom on average, and a compound carries its elements' errors in proportion.", "A label such as V1 counts that element's sites, in the structure's order.", "A crystal with this formula and space group has been made, but this one began from another, predicted structure, and needn't have the same arrangement of atoms.", "The formation energy is relative to bcc V and O₂ molecules.", "In our tests on thirteen oxides of pentavalent V, the gap in r²SCAN was from 13% narrower than the measured one to 30% wider, and more often wider."], "caution": "Some of these results are doubtful; see the notes after them.", "structure": {"cell": {"a": 9.038, "b": 5.846, "c": 7.62}, "sites": [["V", "4c", 0.079, 0.25, 0.1822], ["V", "4c", 0.3211, 0.25, 0.8452], ["O", "4c", 0.192, 0.25, 0.7076], ["O", "4c", 0.2435, 0.25, 1.0592], ["O", "4c", 0.4378, 0.25, 0.4423], ["O", "8d", 0.0757, 0.4958, 0.316]], "relaxed_in": "r²SCAN+rVV10", "before_relaxation": {"source": "a calculated one from the Materials Project", "space_group": "Pnma", "cell": {"a": 10.139, "b": 5.917, "c": 8.532}, "sites": [["V", "4c", 0.0987, 0.25, 0.1583], ["V", "4c", 0.2721, 0.25, 0.7979], ["O", "4c", 0.1542, 0.25, 0.6708], ["O", "4c", 0.2083, 0.25, 0.995], ["O", "4c", 0.4465, 0.25, 0.401], ["O", "8d", 0.1288, 0.501, 0.2715]]}}, "values": {"formation_energy_eV_per_atom": -2.452, "energy_above_hull_meV_per_atom": 55, "cohesive_energy_eV_per_atom": 5.9, "band_gap_eV": 2.9, "gap_is_direct": false, "least_direct_gap_eV": 3.09, "density_g_per_cm3": 3.0, "volume_Å3_per_atom": 14.38, "magnetic_order": "none", "dimensions_of_bonding": 2, "is_polar": false, "nearest_neighbours_Å": {"V–O": 1.57}, "neighbours": {"V1": "4 O (1 at 1.59 and 3 at 1.76 Å) [VO₄ tetrahedron, uneven bonds]", "V2": "4 O (1 at 1.57, 2 at 1.77 and 1 at 1.78 Å) [VO₄ tetrahedron, uneven bonds, angles 108 to 114°]", "O1": "1 V at 1.57 Å", "O2": "2 V at 1.76 and 1.78 Å (145° apart)", "O3": "1 V at 1.59 Å", "O4": "2 V at 1.76 and 1.77 Å (139° apart)"}, "shortest_distances_of_other_pairs_Å": {"V–V": 3.3}, "lowest_mixture_of_other_formulas": [{"formula": "V3O7", "space_group": "I4/mmm", "share_of_atoms": 0.952, "formation_energy_eV_per_atom": -2.563, "structure_is_from": "the Materials Project"}, {"formula": "O2", "space_group": "C2/m", "share_of_atoms": 0.048, "formation_energy_eV_per_atom": -0.068, "structure_is_from": "the Materials Project"}], "energy_above_that_mixture_meV_per_atom": -8}, "measured": ["Measured on V2O5 (Pmmn): cohesive energy 5.56 eV per atom.", "Measured on V2O5 (orthorhombic, Pmmn): density 3.35 g/cm³ (theoretical density).", "Measured on V2O5 (rhombic, Pmmn): density 3.357 g/cm³ (291 K).", "Measured on V2O5 (Pmmn): density 3.357 g/cm³.", "Measured on V2O5 (Pmmn): formation enthalpy -370.6 kcal/mol (298.15 K).", "Measured on V2O5 (Pmmn): formation enthalpy -1559 kJ/mol (298 K).", "Measured on V2O5 (Pmmn): formation enthalpy -1551 kJ/mol (powder, 298 K, standard enthalpy quoted from the CRC Handbook).", "Measured on V2O5 (phase not stated): optical gap 2.2 eV (undoped).", "Measured on V2O5 (orthorhombic layered (Pmmn)): optical gap 2.3 eV (single crystal, 300 K, transmission EELS).", "Measured on V2O5 (Pmmn): smallest direct gap 2.3 eV (powder, diffuse reflectance).", "Measured on V2O5 (Pmmn): volume 12.65 Å³/atom (diffraction).", "Measured on V2O5 (Pmmn): volume 12.80 Å³/atom (292 K, diffraction).", "Measured on V2O5 (Pmmn): volume 12.91 Å³/atom (diffraction)."], "notes_on_the_results": {"notes": ["DFT reaches this structure both by itself and after a learned potential has taken the relaxation's first steps. No distortion of lower symmetry was looked for, except any that an order of spins or orbitals brings, so the crystal may be unstable against one.", "The crystal's relaxation moved far from the starting structure.", "Through its 4 O, each V shares corners with 3 V (V–O–V 139 to 145°).", "The strongest bonds, judged by their lengths, form layers, and the shortest contact between those is O–O at 2.85 Å.", "The crystal lies 55 meV per atom above another structure of this formula, one from our own calculations in space group P4/n. That structure has a formation energy of −2.507 eV per atom and 12.1 Å³ per atom, and is listed with 14 atoms in its primitive cell. On its own mesh of k-points, that structure's gap is 1.6 eV in r²SCAN+rVV10.", "Another structure of this formula, a measured one (COD 2020756) in space group Pmmn, lies 42 meV per atom below the crystal.", "No moments survive from a start with parallel spins.", "The band gap is indirect, from Γ to a point near k = (0, 0.39, 0). The least direct gap lies at a point near k = (0, 0.26, 0). Here k is in the reciprocal axes of the conventional cell."]}, "run_times": {"relaxation_and_ground_state": ["The learned potential PET-OMat, first guess at the structure, which DFT may not use (28 atoms): 13 s on 4 vCPUs (AMD EPYC).", "r²SCAN+rVV10 single point, 2 runs (28 atoms, 24 k-points, spin-polarised): 9 to 11 s each on 16 vCPUs (AMD EPYC).", "r²SCAN+rVV10 relaxation, 5 runs (28 atoms): from 9 s (24 k-points, 2 steps) to 21 s (24 k-points, 11 steps) on 16 vCPUs, summing to 60 s.", "r²SCAN+rVV10 single point with band energies, 3 runs (28 atoms, 24 k-points): from 7 s (bands at 22 k-points) to 14 s (bands at 55 k-points) on 16 vCPUs (AMD EPYC), summing to 32 s.", "Together these used 31 vCPU-minutes."]}}